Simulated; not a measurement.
{"formula": "YScBrCl2", "space_group": "C2/m", "property": "orbital make-up of the electronic states", "method": {"name": "r²SCAN+rVV10, with Löwdin's projections of the states", "program": "our DFT code", "known_error": "In our tests on 61 crystals, our DFT code and VASP agreed within 0.05 eV on a centre and 1 point on a share nine times in ten, but another choice of orbitals often changes a share by 10 to 60% of itself, and typically moves a centre by 0.1 eV, or by 0.3 for an early metal's d and 0.7 for a metal's p."}, "notes": ["Our DFT code projects the states on free atoms' orbitals, made orthogonal by Löwdin's method, and our own script averages over energy, so counts and shares are approximate.", "A shell's centre is the mean energy of the middle 80% of its filled states, over all its element's atoms, and its marks are the means around their 10% and 90% points. Its count includes its share of the bonds, so a formally empty shell has one too.", "Energies are from the valence-band top, and states are counted down to −17 eV. A shell may have gaps between its marks, so its centre is a mean and needn't be a level. Weight in a distant band can pull a mark far out, and the centre too.", "The shares of the highest filled and the lowest empty state are means over any states that are degenerate with them. Those within 0.3 eV can differ, since a flatter band nearby can outweigh that state.", "The rest of the states lies in shells that aren't named, such as most elements' outer s, or in no orbital, as between the atoms. Most metals' empty p shells aren't projected on, so their neighbours' counts and shares take in part of that weight.", "The d shells of Y and Sc are wide enough to take in part of the neighbours' states, so their weight in the filled states can be too high.", "These states are calculated without spin–orbit coupling, which would split Br 4p."], "caution": "The crystal's structure or ground state is in some doubt; see the notes after the results.", "structure": {"cell": {"a": 16.312, "b": 3.669, "c": 10.767, "beta": 123.52}, "sites": [["Y", "4i", 0.1371, 0, 0.2861], ["Sc", "4i", 0.4237, 0, 0.0376], ["Br", "4i", 0.2271, 0, 0.1263], ["Cl", "4i", 0.0433, 0, 0.7655], ["Cl", "4i", 0.3396, 0, 0.502]], "relaxed_in": "r²SCAN+rVV10", "starting_structure": "a calculated one from the Open Quantum Materials Database"}, "values": {"filled_shells": {"Y 4d": {"electrons_per_atom": 1.8, "centre_eV": -2.72, "lower_mark_eV": -6.2, "upper_mark_eV": -0.1}, "Sc 3d": {"electrons_per_atom": 1.7, "centre_eV": -1.66, "lower_mark_eV": -5.8, "upper_mark_eV": 0.0}, "Br 4p": {"electrons_per_atom": 5.4, "centre_eV": -4.91, "lower_mark_eV": -6.3, "upper_mark_eV": -3.9}, "Cl 3p": {"electrons_per_atom": 5.4, "centre_eV": -5.35, "lower_mark_eV": -6.4, "upper_mark_eV": -4.2}}, "shares_within_0.3_eV_of_the_valence_band_top_percent": {"Sc 3d": 45, "Y 4d": 37, "Cl 3p": 3, "Br 4p": 2, "the rest": 12}, "shares_within_0.3_eV_of_the_conduction_band_bottom_percent": {"Sc 3d": 50, "Y 4d": 37, "Cl 3p": 3, "Br 4p": 2, "the rest": 8}, "shares_of_the_highest_filled_state_percent": {"Sc 3d": 56, "Y 4d": 34, "Br 4p": 2, "Cl 3p": 1, "the rest": 7}, "shares_of_the_lowest_empty_state_percent": {"Y 4d": 52, "Sc 3d": 30, "Cl 3p": 5, "Br 4p": 3, "the rest": 10}}, "ground_state": {"method": "r²SCAN+rVV10", "program": "our DFT code", "energy_above_hull_meV_per_atom": 20, "magnetic_order": "none"}, "notes_on_the_results": {"notes": ["The remaining notes are on the crystal's structure and ground state.", "At its size, the gap in r²SCAN+rVV10 is typically 20 to 40% too narrow, by our tests, and can be under half the real one."]}, "run_times": {"this_property": ["Our DFT code, r²SCAN+rVV10 single point with density of states (10 atoms, 9×9×9 k-mesh, 16×16×16 k-mesh for the density of states): 4.0 min on 16 vCPUs (Intel Xeon)."]}}